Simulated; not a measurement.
{"formula": "Co3MnO8", "space_group": "R-3m", "property": "magnetic ordering temperature, exchange couplings and magnons", "method": {"name": "r²SCAN+U+rVV10 (U = 2.3 eV on Co and 1.7 eV on Mn) fit to collinear orders' energies, with a classical Monte Carlo", "program": "The DFT code and UppASD 6.0.2", "known_error": "On oxides and fluorides with a U it was mostly too low, and came within a quarter of the measured ordering temperature for 7 of 9 in our first test but only 1 of 11 in a second, where it gave 0.1 to 2 times the measured one, and it was far too high for a ferromagnetic iodide."}, "notes": ["These values belong to the calculated collinear order, which may well not be the real one, and another order would have others.", "The couplings are from the energies of collinear orders, with the relaxed crystal held. 23 runs were made, in cells of up to 24 atoms. The k-meshes have 36 to 80 points.", "The model leaves out anisotropy, which can hold a collinear order against a small gain.", "The Curie–Weiss temperature is much rougher than an ordering temperature, and can have the wrong sign where couplings compete.", "A coupling's neighbours are the number of such pairs that an atom of its first site has, on average.", "With a U the couplings and magnons may still be too strong. Classical spins order too low, which can hide that in the temperature.", "The remaining notes are on the crystal's structure and ground state.", "In our tests on oxides, the gap in r²SCAN with a U missed measured ones by 0.5 eV on average, and was about as often too wide as too narrow.", "r²SCAN+U+rVV10 can choose the wrong magnetic order, or give one to a crystal that really has none."], "caution": "Some of these results are doubtful; see the notes after them.", "values": {"neel_temperature_K": null, "mean_field_temperature_K": null, "curie_weiss_temperature_K": -11, "model_keeps_the_order": false, "magnon_bandwidth_meV": null, "mean_spins_with_what_they_induce_μB": {"Co": 1.0, "Mn": 3.0}, "chief_couplings": [{"pair": "Co–Co", "distance_Å": 2.82, "neighbours": 4, "spins": "67% opposed", "J_meV": -4.85}, {"pair": "Co–Co", "distance_Å": 4.67, "neighbours": 4, "spins": "33% opposed", "J_meV": 0.06}, {"pair": "Co–Co", "distance_Å": 4.88, "neighbours": 4, "spins": "33% opposed", "J_meV": -0.39}, {"pair": "Co–Co", "distance_Å": 5.46, "neighbours": 2, "spins": "67% opposed", "J_meV": -0.21}, {"pair": "Co–Mn", "distance_Å": 2.82, "neighbours": 2, "spins": "33% opposed", "J_meV": 2.94}, {"pair": "Co–Mn", "distance_Å": 4.67, "neighbours": 2, "spins": "67% opposed", "J_meV": 0.17}, {"pair": "Co–Mn", "distance_Å": 4.88, "neighbours": 2, "spins": "67% opposed", "J_meV": -0.13}, {"pair": "Mn–Mn", "distance_Å": 5.64, "neighbours": 6, "spins": "67% opposed", "J_meV": -1.43}]}, "structure": {"cell": {"a": 5.641, "c": 13.144}, "sites": [["Co", "9d", 0.5, 0, 0.5], ["Mn", "3b", 0, 0, 0.5], ["O", "6c", 0, 0, 0.2374], ["O", "18h", 0.1648, 0.8352, 0.0955]], "relaxed_in": "r²SCAN+U+rVV10 (U = 2.3 eV on Co and 1.7 eV on Mn)", "starting_structure": "a calculated one from the Alexandria database"}, "ground_state": {"method": "r²SCAN+U+rVV10", "program": "dft", "energy_above_hull_meV_per_atom": 175, "magnetic_order": "antiferromagnetic"}, "notes_on_the_results": {"notes": ["They are fitted to E = −Σ J e·e over pairs of unit vectors, so a positive J favours parallel spins. There are 14 couplings, out to 6.1 Å, which take in those of longer bonds. Of the couplings, 6 are too small to tell from none, and taken as none. The fit misses the energies by 0.10 meV per spin, where those energies span 18 meV per spin.", "All of one atom's couplings add up to: Co +8.10, Mn +8.66 meV. In such a sum each counts as positive where it favours this order. In the model, parallel spins lie 8.7 meV per spin above this order, with the structure held.", "Cooled in UppASD, the model ends in a spiral or canted state, 1.9 meV per spin below this order. That gain is 31.3% of the cooled state's energy. In that state the Co–Co pairs at 2.82 Å that are parallel in this order have a mean cosine of −0.50, and the Co–Co pairs at 2.82 Å that are opposed in this order have a mean cosine of −0.50.", "In a classical Monte Carlo (UppASD) the cooled state orders at 10 K, against 47 K in mean field. Since that state isn't the collinear order that was calculated, neither of its temperatures is given as a value. In one direction its order has next to no stiffness, since its layers or chains are hardly coupled or since couplings cancel, and a lone layer or chain of such spins never quite orders. So the Monte Carlo's figure is only an estimate: the temperature at which the order spreads across the finite sample that was simulated, or across one of its layers. Whether and where the real crystal orders would depend on its anisotropy and on quantum fluctuations, which are left out.", "With the same couplings, quantum spins that all had one S would have mean-field and Curie–Weiss temperatures (S + 1)/S times as large as these classical ones. But the model's moments differ in size, and if the real spins do too, no such factor holds.", "The remaining notes are on the crystal's structure and ground state.", "Another structure of this formula, one from the Materials Project in space group P6_3mc, lies 17 meV per atom below the crystal."]}, "run_times": {"this_property": ["r²SCAN+U+rVV10 single point, 21 runs (spin-polarised): from 6 s (12 atoms, 80 k-points) to 39 s (24 atoms, 48 k-points) on 16 vCPUs, summing to 6.4 min.", "r²SCAN+U+rVV10 single point, 2 runs (12 atoms, 80 k-points, spin-polarised): 8 s each on 4 vCPUs (AMD EPYC).", "UppASD, classical Heisenberg Monte Carlo temperature scan with the model's ground state (8 spins and 84 couplings per cell, supercells of some thousands of spins): 60 s on 16 vCPUs (Intel Xeon).", "Together these used 2.0 vCPU-hours."]}}